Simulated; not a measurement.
{"formula": "ScIrF6", "space_group": "R-3", "property": "Seebeck coefficient against doping and temperature", "of": {"carriers": "holes"}, "method": {"name": "Boltzmann equation at a constant relaxation time, on HSE06's bands with spin–orbit coupling, as our own script fitted them to its levels and r²SCAN's", "program": "The DFT code and BoltzTraP2 26.3.1", "known_error": "In our only tests with gaps over 1 eV in r²SCAN, on three oxides and TiCoSb, whose gaps reach 2.2 eV, it fell short of all 14 measured coefficients, typically by a third."}, "notes": ["BoltzTraP2 interpolated the bands from 312 k-points that symmetry leaves distinct, and misses further points near the edges by about 1 meV.", "Each mass is that of one parabolic band with as many holes and the same conductivity or Seebeck coefficient.", "The values without an axis are for grains of all orientations side by side.", "While one sign of carrier conducts, the coefficient depends on how the relaxation time changes with energy, and not on its length. The second set of values has scattering in proportion to the density of states, which in doped crystals missed measurements by more, nearly always falling short, and sometimes had the wrong sign.", "Doping only moves the Fermi level in the static crystal's bands, which is crude at 10²¹ per cm³. Phonon drag and polarons are left out, and whether the crystal can be so doped or so heated isn't calculated.", "The remaining notes are on the crystal's structure and ground state.", "In our tests on compounds of Rh, Ir, Pd, Pt or Au with oxygen or a halogen, the gap in r²SCAN was typically 30 to 50% narrower than HSE06's, which may itself be too wide.", "With spin–orbit coupling a gap in r²SCAN is usually too narrow, so it needn't be nearer the real one than the gap without."], "caution": "Some of these results are doubtful; see the notes after them.", "values": {"net_doping_per_cm3": [1e+18, 1e+19, 1e+20, 1e+21], "seebeck_coefficient_microvolt_per_K": {"300 K": [750, 552, 356, 176], "600 K": [821, 622, 424, 226], "900 K": [837, 639, 440, 239]}, "seebeck_coefficient_with_scattering_by_density_of_states_microvolt_per_K": {"300 K": [665, 467, 271, 91], "600 K": [777, 578, 381, 188], "900 K": [818, 620, 421, 224]}, "seebeck_coefficient_by_axis_microvolt_per_K": {"a": {"300 K": [752, 554, 358, 178], "600 K": [822, 624, 425, 227], "900 K": [838, 639, 441, 240]}, "c": {"300 K": [749, 551, 355, 173], "600 K": [820, 622, 423, 225], "900 K": [836, 638, 439, 238]}}, "conductivity_over_relaxation_time_1e18_per_ohm_m_s": {"300 K": [0.0026, 0.026, 0.26, 2.1], "600 K": [0.0012, 0.012, 0.12, 1.1], "900 K": [0.00081, 0.0081, 0.08, 0.75]}, "conductivity_over_relaxation_time_by_axis_1e18_per_ohm_m_s": {"a": {"300 K": [0.0018, 0.018, 0.18, 1.5], "600 K": [0.00086, 0.0086, 0.085, 0.78], "900 K": [0.00057, 0.0056, 0.056, 0.53]}, "c": {"300 K": [0.0043, 0.043, 0.42, 3.4], "600 K": [0.002, 0.02, 0.2, 1.8], "900 K": [0.0013, 0.013, 0.13, 1.2]}}, "fermi_level_below_the_valence_band_top_eV": {"300 K": [-0.17, -0.11, -0.05, 0.02], "600 K": [-0.41, -0.29, -0.17, -0.04], "900 K": [-0.66, -0.48, -0.3, -0.12]}, "conductivity_mass_in_electron_masses": {"300 K": [11, 11, 11, 13], "600 K": [23, 23, 23, 25], "900 K": [35, 35, 35, 37]}, "seebeck_mass_in_electron_masses": {"300 K": [7.3, 7.3, 7.4, 7.7], "600 K": [6.3, 6.3, 6.3, 6.0], "900 K": [4.8, 4.8, 4.7, 4.5]}, "highest_power_factor_over_relaxation_time_1e10_W_per_m_K2_s": {"300 K": 6.5, "600 K": 5.7, "900 K": 4.3}, "doping_at_that_power_factor_per_cm3": {"300 K": 1e+21, "600 K": 1e+21, "900 K": 1e+21}, "seebeck_coefficient_at_that_power_factor_microvolt_per_K": {"300 K": 176, "600 K": 226, "900 K": 239}, "gap_of_these_bands_eV": 3.87}, "structure": {"cell": {"a": 5.144, "c": 14.101}, "sites": [["Sc", "3a", 0, 0, 0], ["Ir", "3b", 0, 0, 0.5], ["F", "18f", 0.0029, 0.3694, 0.2502]], "relaxed_in": "r²SCAN", "starting_structure": "a calculated one from the Alexandria database"}, "ground_state": {"method": "r²SCAN", "program": "dft", "energy_above_hull_meV_per_atom": 20, "magnetic_order": "none"}, "notes_on_the_results": {"notes": ["The holes are so heavy that they may hop rather than move in bands, which the calculation assumes.", "The bands are r²SCAN's, corrected by a fit to HSE06's own levels at 50 k-points. Near the edges the fit misses a point that is left out of it by about 1 meV, on average.", "The bands have a gap of 3.87 eV, against a gap of 2.23 eV in r²SCAN with spin–orbit coupling.", "Within 0.3 eV of their top, the valence bands have maxima at the zone-boundary point k = (0, 0, 1.5) (one valley). Here k is in the reciprocal axes of the conventional cell. Valleys with a barrier of under 15 meV between them count as one.", "The highest power factor is sought among the dopings of 10¹⁷ to 10²¹ per cm³ that give the coefficient the carriers' own sign, and leave the Fermi level within 0.5 eV of the gap. At 300, 600 and 900 K it is still rising at one of those limits."]}, "run_times": {"this_property": ["r²SCAN+SOC single point with band energies, 4 runs (8 atoms, 98 k-points): from 4 s (bands at 60 k-points) to 10 s (bands at 129 k-points) on 16 vCPUs, summing to 29 s.", "r²SCAN+SOC single point with band energies, 2 runs (8 atoms, 98 k-points): 11 s (bands at 8 k-points) and 13 s (bands at 14 k-points) on 4 vCPUs (AMD EPYC).", "Gaussian-process model of a hybrid's correction to the bands, 3 runs: 2 s each on 4 vCPUs, summing to 6 s.", "HSE06+SOC single point with band energies, 2 runs (8 atoms, 4×4×4 k-mesh, light settings): 38 s (bands at 20 k-points) and 45 s (bands at 16 k-points) on 16 vCPUs (AMD EPYC).", "BoltzTraP2, band interpolation and Boltzmann transport (8 atoms, 5 bands, 312 irreducible k-points): 5 s on 4 vCPUs (AMD EPYC).", "BoltzTraP2, band interpolation and search for valleys (8 atoms, 5 bands, 312 irreducible k-points): 3 s on 4 vCPUs (AMD EPYC).", "Together these used 32 vCPU-minutes."]}}